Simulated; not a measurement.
{"material": "amorphous SiO₂/largely crystalline HfO₂ with an oxide layer of 50% Al and 50% In", "family": "dipole layers between amorphous silica and largely crystalline hafnia", "design": {"dopant": "Al", "codopant": "In", "share": 50}, "added_cations_1e14_per_cm2": {"Al": 3.63, "In": 3.63}, "method": "Learned potentials made this structure. NEP89 quenched the two films, and PET-MAD relaxed them, and then, with every mass set to 25 u, melted the middle of the stack at 5000 K, held it at 3200 K for 4.5 ps, cooled it to 1400 K in 9 ps and then to 100 K, and relaxed it. r²SCAN at 500 eV (PAW, Γ point, dipole correction) then relaxed it for up to 12 steps, towards 0.12 eV/Å. Atoms tagged 0 stayed where the potentials put them, and those tagged 2 moved as one body. The undoped stacks' and crystalline oxides' values were calculated beforehand in the DFT code, with the same PAW files. A threshold shift is the vacuum step of a blank, which is the same stack with a layer of HfO₂, less this stack's.", "check_against_measurements": "This method missed its check: for six elements, differences between mean shifts were 0.32 V off, where 0.25 was allowed and predicting no change gives 0.44. That supports a large change's direction, and not its size. The other quantities are unchecked. Measured with Al alone, in other stacks: +40 mV for each 10¹⁴/cm² (Suarez-Segovia et al., IEEE Electron Device Letters), and +0.12 V for 0.56 nm of its oxide (Zheng et al., IEEE Transactions on Electron Devices, 2022). No measured shift was compared for In.", "limits": "There is no silicon channel, gate metal or fixed charge, and the layer was put at the interface by hand. The potentials have no explicit long-range electrostatics. PET-MAD's energies favour large dipoles more than r²SCAN's do, so it probably exaggerates differences between layers. The slab's free faces can set its gap. The melt's height is fixed by an assumed volume for each oxide, which the added thickness mostly repeats.", "note": "This is one small glass. Its step scatters from glass to glass by 0.6 to 1.2 V, depending on the layer, so only the mean of many is a prediction. A state's shares are as the DFT code divides it among the atoms, and another division would give other shares.", "zero_of_the_shifts": "The blank only adds HfO₂ to HfO₂, which should shift nothing, yet its vacuum step lies 0.26 ± 0.05 V from that of the stack with no layer, for an unknown cause. So the zero of these shifts is unsure by about that much, and those from the blank were mostly more negative than the measured ones.", "threshold_shift_of_all_cells_V": {"mean": 0.037, "standard_error": 0.075, "cells": 128, "mean_from_the_stack_with_no_layer": 0.302}, "r2SCAN": {"vacuum_step_hafnia_less_silica_eV": -1.3, "slab_gap_eV": 3.819, "highest_filled_state_shares": {"O": 0.95, "Si": 0.0, "Hf": 0.04, "Al": 0.01, "In": 0.01}, "lowest_empty_state_shares": {"O": 0.54, "Si": 0.02, "Hf": 0.09, "Al": 0.03, "In": 0.31}, "threshold_shift_V": 0.246, "largest_force_left_eV_per_angstrom": 0.16, "dopants": {"Al": {"effective_coordination_number": 4.06, "oxygen_bond_angstrom": 1.783, "share_of_its_oxygens_on_Si": 0.23, "share_of_its_oxygens_on_Hf": 0.54}, "In": {"effective_coordination_number": 4.71, "oxygen_bond_angstrom": 2.115, "share_of_its_oxygens_on_Si": 0.29, "share_of_its_oxygens_on_Hf": 0.59}}, "Si_O_Si_bridges": 45, "oxygens_on_one_Si": 6, "O_O_bonds": 0}, "structure_from_the_learned_potentials": {"cell_angstrom": [10.5, 10.5, 29.0], "elements": "O Si O O O Si Si Si Si O O Si O O Si O O Si O O O Si O O O O O Si Si Si O O O O O Si O Si O Si O O O Si Si O O O Si Si O O Si O Si O O O O O O Si O O Si O O O O O O Si Hf O O Hf O Hf O Hf O O Hf O Hf O O O O O Hf Hf Hf O O Hf O O O Hf O Hf O Hf O O O O Hf Hf Hf Hf O Hf O O O Hf O O O O O Hf O Hf O O O O Hf O O O O Hf O O O O O Hf O O Al O O O O In In In O Al Al O O O O O Al O In O", "tags": "00010110100001111010110111100011010001011100000110011110100001100101011122221121112222111111222122112222111122111222211221212211111221112122221111111111111111111111", "positions_angstrom": [[9.705, 2.914, 5.358], [5.353, 4.503, 6.769], [2.316, 9.972, 5.883], [6.048, 3.892, 10.714], [0.91, 6.389, 7.699], [0.958, 6.554, 14.458], [5.337, 0.142, 11.777], [0.956, 6.766, 6.099], [2.083, 7.073, 11.734], [6.154, 0.969, 7.964], [7.594, 1.298, 5.796], [10.492, 2.656, 8.508], [0.578, 3.699, 7.413], [7.754, 8.684, 10.342], [4.944, 2.73, 10.901], [1.541, 7.164, 10.191], [2.347, 10.205, 10.217], [9.18, 1.547, 6.135], [5.301, 10.142, 10.218], [6.654, 5.392, 6.39], [1.046, 3.814, 11.67], [2.598, 9.831, 11.779], [1.204, 1.643, 8.886], [1.186, 10.081, 12.552], [9.086, 6.38, 10.376], [5.745, 1.701, 11.862], [6.085, 10.15, 15.971], [7.882, 5.614, 7.395], [3.874, 9.891, 6.419], [2.011, 6.292, 8.884], [10.287, 10.309, 10.297], [6.438, 6.364, 10.012], [5.508, 2.968, 6.252], [2.89, 5.695, 11.908], [10.183, 0.298, 5.785], [0.75, 9.684, 6.348], [4.953, 0.424, 5.717], [7.86, 7.171, 9.7], [9.308, 1.839, 7.733], [2.441, 4.362, 11.105], [10.159, 1.64, 12.147], [3.569, 3.294, 11.5], [0.666, 5.363, 5.276], [6.073, 1.426, 6.399], [3.725, 6.947, 6.582], [9.153, 5.271, 6.55], [5.13, 4.514, 8.39], [2.274, 4.795, 9.529], [10.108, 3.112, 11.496], [10.303, 4.247, 6.092], [4.221, 5.457, 6.124], [9.833, 3.158, 9.897], [1.058, 0.072, 9.297], [7.823, 7.539, 12.727], [6.31, 4.841, 9.459], [3.804, 10.355, 7.984], [8.984, 9.853, 12.578], [2.442, 7.147, 5.646], [4.506, 8.368, 6.345], [0.769, 9.697, 7.982], [0.193, 8.203, 5.882], [7.736, 8.895, 11.958], [6.445, 9.736, 12.515], [7.91, 7.113, 8.046], [4.909, 0.551, 8.933], [3.085, 8.308, 11.936], [7.689, 4.542, 8.616], [4.445, 1.972, 9.558], [3.37, 6.848, 8.178], [3.838, 0.14, 12.401], [8.96, 3.804, 12.39], [10.287, 0.077, 11.891], [0.885, 6.526, 23.285], [0.876, 2.523, 21.717], [0.884, 5.049, 21.901], [4.382, 1.272, 23.298], [2.978, 6.654, 18.91], [1.043, 7.526, 19.291], [2.634, 5.375, 23.717], [0.832, 2.376, 19.632], [4.495, 8.932, 17.971], [7.815, 4.154, 18.429], [6.132, 3.935, 22.191], [6.134, 0.123, 23.724], [0.881, 1.268, 23.297], [7.88, 10.302, 21.903], [6.183, 8.888, 20.178], [2.481, 3.717, 20.056], [2.782, 8.928, 20.071], [8.038, 6.138, 16.956], [4.173, 2.76, 19.469], [4.542, 7.744, 19.654], [7.883, 6.524, 23.288], [4.379, 7.772, 21.71], [0.882, 10.304, 21.896], [6.196, 5.052, 17.532], [2.631, 2.565, 23.672], [7.878, 2.525, 21.712], [9.652, 0.061, 16.373], [5.887, 1.615, 16.433], [6.135, 7.815, 23.665], [7.882, 1.273, 23.296], [4.384, 10.3, 21.908], [2.632, 3.933, 22.196], [0.985, 5.841, 17.804], [7.984, 5.464, 14.229], [7.428, 1.325, 18.13], [9.585, 6.567, 19.298], [6.132, 9.186, 22.193], [9.632, 9.189, 22.182], [6.12, 8.35, 16.759], [2.908, 10.212, 18.316], [9.788, 3.83, 19.909], [4.383, 6.519, 23.292], [2.626, 7.818, 23.662], [9.625, 2.569, 23.674], [7.878, 7.774, 21.703], [9.601, 4.991, 17.976], [9.613, 1.248, 19.812], [9.634, 5.38, 23.715], [4.382, 5.048, 21.902], [6.459, 3.606, 16.176], [9.633, 7.82, 23.652], [2.948, 5.688, 17.05], [4.379, 2.521, 21.712], [2.631, 9.186, 22.188], [0.393, 2.359, 17.71], [1.188, 9.043, 18.104], [7.662, 8.748, 17.963], [2.199, 0.683, 16.663], [7.884, 7.652, 19.64], [9.634, 0.125, 23.713], [6.133, 5.373, 23.716], [9.511, 8.974, 20.004], [2.519, 1.203, 19.576], [7.964, 2.565, 19.589], [2.628, 0.123, 23.716], [6.173, 6.512, 19.143], [7.882, 5.052, 21.9], [0.885, 7.774, 21.699], [6.13, 2.566, 23.667], [9.631, 3.937, 22.196], [4.367, 4.288, 18.049], [9.701, 4.055, 16.117], [2.771, 2.143, 15.731], [0.95, 7.18, 12.896], [4.556, 1.367, 18.043], [7.521, 8.201, 15.255], [0.727, 4.992, 14.114], [8.099, 3.528, 14.76], [8.826, 5.84, 12.329], [8.115, 10.148, 14.942], [10.144, 7.196, 15.136], [0.775, 3.831, 15.362], [0.491, 1.168, 16.416], [1.041, 2.116, 14.997], [6.053, 3.302, 20.079], [4.367, 1.91, 15.253], [7.532, 1.588, 14.879], [5.034, 6.527, 16.628], [8.489, 6.735, 15.33], [2.273, 6.683, 15.418], [9.017, 10.334, 18.399], [2.379, 3.876, 16.206]]}, "structure_after_r2SCAN": {"cell_angstrom": [10.5, 10.5, 29.0], "elements": "O Si O O O Si Si Si Si O O Si O O Si O O Si O O O Si O O O O O Si Si Si O O O O O Si O Si O Si O O O Si Si O O O Si Si O O Si O Si O O O O O O Si O O Si O O O O O O Si Hf O O Hf O Hf O Hf O O Hf O Hf O O O O O Hf Hf Hf O O Hf O O O Hf O Hf O Hf O O O O Hf Hf Hf Hf O Hf O O O Hf O O O O O Hf O Hf O O O O Hf O O O O Hf O O O O O Hf O O Al O O O O In In In O Al Al O O O O O Al O In O", "tags": "00010110100001111010110111100011010001011100000110011110100001100101011122221121112222111111222122112222111122111222211221212211111221112122221111111111111111111111", "positions_angstrom": [[9.705, 2.914, 5.358], [5.353, 4.503, 6.769], [2.316, 9.972, 5.883], [6.035, 3.878, 10.697], [0.91, 6.389, 7.699], [0.213, 6.861, 14.32], [5.309, 0.18, 11.753], [0.956, 6.766, 6.099], [1.768, 7.119, 11.748], [6.154, 0.969, 7.964], [7.594, 1.298, 5.796], [10.492, 2.656, 8.508], [0.578, 3.699, 7.413], [7.667, 8.67, 10.359], [4.876, 2.779, 10.887], [1.49, 7.21, 10.142], [2.367, 10.192, 10.233], [9.18, 1.547, 6.135], [5.325, 10.151, 10.215], [6.654, 5.392, 6.39], [0.971, 3.668, 11.72], [2.536, 9.845, 11.819], [1.204, 1.643, 8.886], [1.16, 10.282, 12.557], [9.042, 6.432, 10.423], [5.634, 1.745, 11.872], [5.175, 10.463, 15.773], [7.882, 5.614, 7.395], [3.874, 9.891, 6.419], [2.011, 6.292, 8.884], [10.312, 10.273, 10.261], [6.411, 6.357, 9.998], [5.508, 2.968, 6.252], [2.489, 5.718, 12.063], [10.183, 0.298, 5.785], [0.75, 9.684, 6.348], [4.953, 0.424, 5.717], [7.826, 7.174, 9.696], [9.308, 1.839, 7.733], [2.301, 4.38, 11.174], [9.903, 1.623, 12.031], [3.55, 3.43, 11.496], [0.666, 5.363, 5.276], [6.073, 1.426, 6.399], [3.725, 6.947, 6.582], [9.153, 5.271, 6.55], [5.13, 4.514, 8.39], [2.217, 4.823, 9.592], [9.971, 3.111, 11.452], [10.303, 4.247, 6.092], [4.221, 5.457, 6.124], [9.828, 3.226, 9.841], [1.085, 0.066, 9.294], [7.696, 7.591, 12.805], [6.31, 4.831, 9.457], [3.804, 10.355, 7.984], [9.024, 9.768, 12.49], [2.442, 7.147, 5.646], [4.506, 8.368, 6.345], [0.769, 9.697, 7.982], [0.193, 8.203, 5.882], [7.745, 8.92, 11.954], [6.51, 9.89, 12.519], [7.91, 7.113, 8.046], [4.909, 0.551, 8.933], [2.812, 8.29, 12.086], [7.689, 4.542, 8.616], [4.395, 1.957, 9.571], [3.37, 6.848, 8.178], [3.854, 0.037, 12.419], [8.78, 3.808, 12.232], [10.239, 0.098, 11.839], [-0.004, 6.945, 23.032], [-0.012, 2.943, 21.463], [-0.004, 5.468, 21.648], [3.494, 1.691, 23.044], [2.112, 7.05, 18.738], [0.157, 7.979, 19.049], [1.746, 5.794, 23.464], [-0.075, 2.692, 19.399], [3.595, 9.353, 17.725], [6.887, 4.794, 18.364], [5.244, 4.354, 21.938], [5.246, 0.543, 23.47], [-0.007, 1.688, 23.043], [6.992, 10.722, 21.649], [5.288, 9.375, 19.923], [1.581, 4.102, 19.786], [1.884, 9.358, 19.808], [7.167, 6.478, 16.502], [3.282, 3.139, 19.25], [3.654, 8.205, 19.394], [6.995, 6.944, 23.034], [3.491, 8.192, 21.456], [-0.006, 10.723, 21.642], [5.33, 5.468, 17.249], [1.743, 2.985, 23.418], [6.99, 2.944, 21.458], [8.837, 0.181, 15.886], [5.021, 1.937, 16.209], [5.247, 8.234, 23.411], [6.994, 1.693, 23.042], [3.495, 10.719, 21.655], [1.744, 4.353, 21.942], [0.097, 6.3, 17.605], [7.354, 5.52, 13.945], [6.663, 1.825, 17.818], [8.675, 7.083, 19.071], [5.244, 9.606, 21.939], [8.744, 9.609, 21.928], [5.274, 8.655, 16.582], [2.038, 10.641, 18.055], [9.004, 4.232, 19.449], [3.495, 6.939, 23.039], [1.738, 8.237, 23.409], [8.737, 2.989, 23.42], [6.99, 8.194, 21.449], [8.653, 5.58, 17.713], [8.657, 1.718, 19.746], [8.746, 5.799, 23.462], [3.494, 5.468, 21.648], [5.64, 3.934, 16.042], [8.745, 8.24, 23.399], [2.093, 6.007, 16.949], [3.491, 2.94, 21.459], [1.743, 9.605, 21.934], [-0.461, 1.829, 17.582], [0.311, 9.454, 17.814], [6.888, 9.286, 17.647], [1.54, 0.831, 16.197], [7.031, 8.278, 19.368], [8.746, 0.545, 23.46], [5.245, 5.793, 23.462], [8.686, 9.489, 19.739], [1.696, 1.603, 19.376], [7.09, 3.041, 19.322], [1.74, 0.542, 23.463], [5.344, 7.179, 18.643], [6.994, 5.472, 21.646], [-0.003, 8.194, 21.445], [5.241, 2.985, 23.413], [8.743, 4.356, 21.943], [3.531, 4.698, 17.866], [8.952, 4.198, 16.165], [1.972, 2.452, 15.505], [0.459, 7.33, 12.718], [3.661, 1.759, 17.788], [6.512, 8.45, 14.959], [-0.128, 5.279, 13.994], [7.332, 3.739, 14.796], [8.731, 5.807, 12.348], [7.151, 10.4, 14.724], [9.353, 7.472, 14.908], [-0.069, 4.081, 15.25], [-0.213, 1.12, 15.985], [0.24, 2.403, 14.804], [5.168, 3.662, 19.839], [3.569, 2.392, 14.991], [6.65, 1.865, 14.72], [4.093, 6.88, 16.377], [7.615, 7.084, 14.773], [1.502, 6.953, 15.265], [8.357, 10.898, 18.058], [1.473, 4.124, 16.161]]}, "run_times": ["melt and quench of 2 cells with the learned potential PET-MAD, 64 runs (164 atoms): 1,983 to 5,738 s each on 4 vCPUs (AMD EPYC, Intel Xeon).", "r²SCAN relaxation, 128 runs (164 atoms): 97 to 1,461 s each on 16 vCPUs (AMD EPYC, Intel Xeon).", "HSE06 single point, 4 runs (164 atoms): 412 to 609 s each on 16 vCPUs (AMD EPYC)."]}